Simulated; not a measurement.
{"formula": "Pr3Pt4", "space_group": "R-3", "property": "electric field gradients and quadrupole couplings", "method": {"name": "r²SCAN", "program": "our DFT code", "known_error": "These runs use's own PAW data, which differ from the ground state's."}, "notes": ["The gradients are for atoms at rest. Vzz is the tensor's principal value of largest size. A site's number counts its element's sites in the structure's order.", "Spin–orbit coupling is left out, which can move the gradients at and beside Pt. In our tests it moved some heavy elements' by next to nothing, and Bi's in Bi₂Se₃ by over half.", "In our tests on five metals of lanthanides with 4f in the core, each relaxed in both codes, our DFT code's and VASP's gradients at atoms other than the lanthanide and Pt differed by up to a quarter, and small ones and their asymmetries by more.", "The remaining notes are on the crystal's structure and ground state.", "Pr is calculated as trivalent, with its 4f electrons held in the core, so their moment and levels are left out. Its PAW file is pslibrary's, regenerated with an added f projector that was set by agreement with VASP.", "The ground state's values with spin–orbit coupling are our DFT code's without it, plus the changes that VASP finds in r²SCAN, since our DFT code can't add it with our PAW files that hold 4f electrons in the core."], "values": {"sites": {"Pr": {"Vzz_1e21_V_per_m2": null}, "Pt1": {"Vzz_1e21_V_per_m2": -37.5, "asymmetry": 0.0, "Vzz_axis": "along c (towards a neighbouring Pt)"}, "Pt2": {"Vzz_1e21_V_per_m2": -36.7, "asymmetry": 0.0, "Vzz_axis": "along c (towards a neighbouring Pt)"}, "Pt3": {"Vzz_1e21_V_per_m2": 17.7, "asymmetry": 0.71, "Vzz_axis": "towards a neighbouring Pr"}}}, "structure": {"cell": {"a": 13.781, "c": 5.826}, "sites": [["Pr", "18f", 0.0435, 0.2089, 0.24], ["Pt", "3a", 0, 0, 0], ["Pt", "3b", 0, 0, 0.5], ["Pt", "18f", 0.0542, 0.4451, 0.3882]], "relaxed_in": "r²SCAN", "starting_structure": "a calculated one from the Materials Project"}, "ground_state": {"method": "r²SCAN", "program": "our DFT code", "energy_above_hull_meV_per_atom": 17, "magnetic_order_without_4f_moments": "none"}, "notes_on_the_results": {"notes": ["In 10²¹ V/m², Vzz comes out as −5.53 (asymmetry 0.59) at Pr. That isn't given as a value, since the 4f electrons are frozen as a round shell, which leaves out their own gradient.", "By Löwdin's projections in our DFT code, Pt1's d orbitals hold 9.06 electrons, and dxy + dx²−y² − (dxz + dyz)/2 − dz² is +0.07, with z along the axis of Vzz; Pt2's d orbitals hold 9.09 electrons, and dxy + dx²−y² − (dxz + dyz)/2 − dz² is +0.09, with z along the axis of Vzz; Pt3's d orbitals hold 9.11 electrons, and dxy + dx²−y² − (dxz + dyz)/2 − dz² is +0.01, with z along the axis of Vzz. These counts move charge from anions to cations, so they compare only between sites with like neighbours, and to about 0.03 electron. A positive imbalance makes Vzz more positive, but uneven p orbitals, which aren't counted, often outweigh it.", "The gradient at Pt1, Pt2 and Pt3 is what is left of large parts that cancel.", "We haven't compared a gradient at Pt1, Pt2 and Pt3 with measurement, so the known error doesn't cover it."]}, "run_times": {"this_property": ["Our DFT code, r²SCAN single point with electric field gradients (14 atoms, 625 k-points): 96 s on 4 vCPUs (Intel Xeon).", "Our DFT code, r²SCAN single point with electric field gradients on a coarser k-mesh as a check (14 atoms, 320 k-points): 69 s on 4 vCPUs (Intel Xeon).", "Our DFT code, r²SCAN single point (14 atoms, 320 k-points): 23 s on 16 vCPUs (AMD EPYC).", "Together these used 17 vCPU-minutes."]}}